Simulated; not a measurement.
{"property": "migration barrier of a dopant or an impurity", "host": "BAs", "host_structure": "zinc-blende", "guest": "O", "defect": "interstitial O", "charge": 0, "unpaired_electrons": 0, "choice_of_charge": "A rough first look in r²SCAN tried the charges +2, 0 and −2, and set aside +2 and −2, for which it had no lowest form that held its carriers. This one was taken as the only one left. It needn't be the stable one at a given Fermi level.", "definition": "The highest point of the lowest path that was found on which the guest can travel without end in at least one direction, counted from the defect's lowest form (a form is a relaxed local minimum), at a fixed charge and spin. As for diffusion in equilibrium, the path needn't pass through that form, though a guest that starts there has to get out of it first. The guest may take a host atom's site while that atom stays beside it (within 3.3 Å for the lowest form, unless the path has a lower one, and about 4.7 Å on the way, or 0.3 Å more in the larger cell). It leaves out the energy to form the defect, and any trapping at others.", "method": "Plane-wave PAW DFT in our DFT code, on the host's r²SCAN lattice, with the supercell fixed and all atoms free. Forms were relaxed from many starts and joined by climbing-image elastic bands, in r²SCAN at 420 eV, in 64 sites with 2×2×2 k-points. The search then went on from its low forms and hops in 216 sites with one mean-value k-point. In all it took 56 relaxations and 45 bands in r²SCAN. r²SCAN's barrier is from single points on the deciding structures, at 520 eV with 2×2×2 k-points. HSE06's adds to each of those the change from r²SCAN to HSE06 in the 64-site cell, where both relaxed the forms and the bands. HSE06 had no search of its own. The barrier has no spin polarisation. Single points at 420 eV, with the searches' k-points, then tested the lowest form and the highest saddle against r²SCAN's triplet and, if that lay under 2.5 eV above, against a start with opposite spins. Warnings about magnetism can come from those. There is no zero-point, thermal, spin–orbit or added dispersion term.", "known_errors": "Against measured barriers of interstitials, r²SCAN missed 13 in covalent semiconductors, mostly silicon, by 0.11 eV on average (at worst 0.75 too low); 5 of H, Li and He in TiO₂, SnO₂ and In₂O₃ by 0.42 eV on average (at worst 1.15 too low); and 10 loosely measured ones, most in nitrides, by 0.43 eV on average (at worst 1.15 too low). HSE06 did about as well. None was of a halogen or in HfO₂, ZrO₂ or Al₂O₃, and a measured barrier can include trapping or be along a harder direction. The search can miss a lower form or path. A second one, with other random starts and twice the effort, moved 3 of 97 barriers by over 0.1 eV. VASP, on the same structures, came within 0.02 eV of 18 r²SCAN barriers of closed-shell defects in hosts with a gap, on average, and 0.11 at worst.", "migration_barrier_eV": {"r2SCAN": 2.47, "HSE06": 2.33}, "r2SCAN_barrier_is_for_travel": "in all three dimensions", "directions": {"about": "These are r²SCAN's as relaxed, and those by extent count from form A. Directions and planes are in the conventional cell, and stand for their equivalents, which together may span more dimensions than one path does. All but the lowest had a lighter search, and so are upper bounds.", "r2SCAN_barriers_by_extent_of_travel_eV": {"in all three dimensions": 2.5}}, "path": {"about": "Structures and energies here are r²SCAN's as relaxed, before the final single points, and energies count from form A. A letter stands for all of a form's copies by symmetry, and a hop may be taken either way. Up to five of the lowest forms are listed, with those on the path. Other atoms than those named may lie well off their sites. A hop's end can differ from its form's energy, since with few k-points the copies do, and since nearly alike structures count as one form.", "forms": {"A": {"r2SCAN_energy_eV": 0.0, "is": "O between the sites. Nearest to the guest are 1 B at 1.38 Å and 1 As at 1.72 Å."}, "B": {"r2SCAN_energy_eV": 0.26, "is": "O between the sites, with a displaced B atom 1.4 Å from it, and a host atom on another element's site. Nearest to the guest are 2 B at 1.34 to 1.36 Å."}, "C": {"r2SCAN_energy_eV": 2.11, "is": "O 1.0 Å from a site of B, with a displaced B atom 1.6 Å from it, and a host atom on another element's site. Nearest to the guest are 2 B at 1.45 to 1.63 Å and 1 As at 1.91 Å."}}, "hops": [{"hop": 1, "between": ["A", "A"], "largest_moves": "O by 1.5 Å", "r2SCAN_energies_along_it_eV": [0.12, 0.24, 1.66, 2.5, 1.55, 0.11, 0.0], "is_the_highest": true}, {"hop": 2, "between": ["A", "A"], "largest_moves": "O by 1.9 Å", "r2SCAN_energies_along_it_eV": [0.12, 0.12, 0.13, 2.08, 0.09, 0.0, 0.0]}], "a_sequence_of_hops_that_repeats": [1, 2], "at_the_highest_saddle": "Nearest to the guest are 2 B at 1.55 to 1.56 Å and 1 As at 1.81 Å."}, "r2SCAN_as_relaxed_by_sites_in_the_supercell_eV": {"64": 2.5, "216": 2.5, "64, for the larger cell's form and saddle": 2.65}, "structures": {"about": "The cells are the host's r²SCAN ones. The atoms are those within 4.5 Å of the guest, in Å from it, as r²SCAN relaxed them. The saddle needn't lie beside the lowest form.", "space_group": "F-43m (216)", "conventional_cell_ang": [[4.784, 0.0, 0.0], [0.0, 4.784, 0.0], [0.0, 0.0, 4.784]], "supercell_ang": [[0.0, -14.351, 0.0], [-14.351, 0.0, 0.0], [0.0, 0.0, -14.351]], "lowest_form": ["O 0.00 0.00 0.00", "B -0.54 1.14 0.55", "As 1.17 -0.46 -1.16", "As -1.69 -0.12 1.69", "B -0.26 -1.48 -2.20", "B 2.20 -1.48 0.27", "As -1.57 2.27 -0.84", "As 0.85 2.27 1.58", "B -2.71 -1.34 0.36", "B -0.35 -1.34 2.72", "As -1.48 -2.54 -0.87", "As 0.87 -2.54 1.49", "B 2.13 1.03 -2.12", "B -2.70 1.02 -2.04", "B 2.05 1.01 2.70", "As -1.49 -0.19 -3.26", "As 3.27 -0.19 1.49", "B -0.31 -3.76 0.32", "B -0.33 3.41 -2.05", "B 2.06 3.41 0.33", "As -3.91 -0.17 -0.86", "As 0.86 -0.17 3.91", "As 0.87 2.21 -3.26", "As 3.27 2.21 -0.86", "B -2.83 1.06 2.84", "As 0.91 -2.67 -3.36", "As 3.36 -2.67 -0.90", "B -2.75 3.45 0.35", "B -0.34 3.45 2.76"], "highest_saddle": ["O 0.00 0.00 0.00", "B 0.41 1.06 -1.06", "B 0.41 -1.07 1.07", "As -1.81 0.00 0.00", "As 1.44 2.43 0.04", "As 1.44 -0.04 -2.43", "As 1.44 0.03 2.43", "As 1.44 -2.43 -0.04", "B -2.45 1.31 1.32", "B -2.45 -1.32 -1.31", "B 2.62 1.23 1.23", "B 2.62 -1.23 -1.23", "As -1.02 2.25 -2.25", "As -1.02 -2.26 2.26", "As -1.06 2.38 2.39", "As -1.06 -2.39 -2.38", "As 3.77 0.00 0.00", "B 0.15 3.58 1.19", "B 0.15 -1.19 -3.58", "B 0.15 1.19 3.58", "B 0.15 -3.58 -1.19", "As -3.54 2.46 0.03", "As -3.54 -0.03 -2.46", "As -3.54 0.03 2.46", "As -3.54 -2.46 -0.03", "B -2.24 3.55 -1.15", "B -2.24 1.15 -3.55", "B -2.24 -1.16 3.55", "B -2.24 -3.55 1.16"]}, "warnings_in_any_run_including_those_set_aside": {"cutoff_below_recommended": "The cutoff of 420 eV is below the recommended 500 eV.", "lost_moment": "An atom or the cell lost its initial magnetic moment.", "neb_end_point": "The first end point has a residual force of 0.0873 eV/Å, so the barrier from this end point is underestimated."}, "run_times": ["a first look at one charge, with several r²SCAN relaxations side by side, in our DFT code (65 atoms): 500 s on 16 vCPUs (AMD EPYC).", "a stretch of the search, which is many r²SCAN relaxations and elastic bands, in our DFT code, 3 runs (65 to 217 atoms): 1,702 to 6,421 s each on 16 vCPUs (AMD EPYC).", "r²SCAN single point, in our DFT code, 2 runs (65 atoms): 30 to 38 s each on 16 vCPUs (AMD EPYC).", "r²SCAN single point, at the higher cutoff and on the finer mesh, in our DFT code, 2 runs (217 atoms): 238 to 259 s each on 16 vCPUs (AMD EPYC).", "relaxations in r²SCAN and then in HSE06, in our DFT code (65 atoms): 123 s on 16 vCPUs (AMD EPYC).", "elastic bands in r²SCAN and then in HSE06, with their ends' relaxations, in our DFT code (65 atoms): 886 s on 16 vCPUs (AMD EPYC).", "HSE06 single point, in our DFT code (65 atoms): 117 s on 16 vCPUs (AMD EPYC).", "r²SCAN single points that test a closed shell against spin-polarised states, in our DFT code (217 atoms): 439 s on 16 vCPUs (AMD EPYC).", "r²SCAN and HSE06 single points that test a closed shell against spin-polarised states, in our DFT code, 2 runs (65 atoms): 422 to 549 s each on 16 vCPUs (AMD EPYC)."]}